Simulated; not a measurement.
{"formula": "Sc4GeSiC", "space_group": "Cmcm", "property": "band gap", "method": {"name": "HSE06, without phonons or spin–orbit coupling", "program": "dft", "known_error": "In our tests HSE06 closed several narrow gaps, of up to 0.3 eV, and an optical one of 0.75 eV. A zero can also be false where the real crystal has a lower symmetry."}, "structure": {"cell": {"a": 6.112, "b": 14.144, "c": 6.113}, "sites": [["Sc", "4c", 0, 0.0856, 0.25], ["Sc", "4c", 0, 0.4137, 0.25], ["Sc", "8d", 0.25, 0.25, 0], ["Ge", "4c", 0, 0.6105, 0.25], ["Si", "4c", 0, 0.8885, 0.25], ["C", "4c", 0, 0.2498, 0.25]], "relaxed_in": "r²SCAN", "starting_structure": "a calculated one from the Alexandria database"}, "values": {"band_gap_eV": 0.0}, "ground_state": {"method": "r²SCAN", "program": "dft", "energy_above_hull_meV_per_atom": 26, "band_gap_eV": 0.0, "magnetic_order": "none"}, "notes_on_the_results": {"notes": ["The valence and conduction bands overlap, by at least 0.33 eV."]}, "run_times": {"this_property": ["HSE06 single point with band energies (14 atoms, 75 k-points, bands at 10 k-points): 39 s on 16 vCPUs (AMD EPYC)."]}}